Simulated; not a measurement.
{"formula": "Ti4AlCO2", "space_group": "P6_3/mmc", "property": "Bader charges", "method": {"name": "r²SCAN, with Bader's analysis of the density", "program": "our DFT code", "known_error": "In our tests on over 100 crystals, our DFT code's and VASP's mean charges of an element differed by 0.01 e in the median, and by about 0.3 e at most, in perchlorates, where our DFT code's match a calculation with all the electrons."}, "notes": ["Sites are numbered by element in the order of the structure's list, and are given only where an element's atoms differ by 0.05 e or more.", "A Bader charge is not an oxidation state: in a salt it's usually smaller, and in an alloy it also counts how the atoms share the space.", "Our own script averages the atoms' charges, and gives any maximum of the density on a bond between two like atoms of a non-metal or metalloid to those atoms.", "Electrons between the atoms, as in an electride, count as an atom's unless the density has a maximum there."], "values": {"mean_charges_e": {"Ti": 1.44, "Al": -0.83, "C": -2.0, "O": -1.46}, "charges_of_unlike_sites_e": {"Ti1": 1.14, "Ti2": 1.73}, "mean_basin_volumes_Å3": {"Ti": 9.7, "Al": 19.7, "C": 11.7, "O": 10.8}}, "structure": {"cell": {"a": 2.957, "c": 24.22}, "sites": [["Ti", "4e", 0, 0, 0.1599], ["Ti", "4f", "1/3", "2/3", 0.0487], ["Al", "2c", "1/3", "2/3", 0.25], ["C", "2a", 0, 0, 0], ["O", "4f", "1/3", "2/3", 0.6053]], "relaxed_in": "r²SCAN", "starting_structure": "a calculated one, made by putting other elements into a structure from the Materials Project or the Crystallography Open Database and relaxing it with the learned potential PET-OMat"}, "ground_state": {"method": "r²SCAN", "program": "our DFT code", "energy_above_hull_meV_per_atom": 59, "magnetic_order": "none"}, "run_times": {"this_property": ["Our DFT code, r²SCAN single point with Bader charges (16 atoms, 600 k-points): 40 s on 4 vCPUs (AMD EPYC)."]}}